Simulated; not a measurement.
{"formula": "RhIrPdPt", "space_group": "R3m", "property": "optical response and colour of a metal", "method": {"name": "r²SCAN", "program": "dft", "known_error": "In our tests on 21 metals, its reflectance near 633 nm missed the measured one by 4 percentage points in the median, but by 19 to 28 in copper, TiN and AuAl₂, and in an earlier test by 38 in VN."}, "notes": ["The spectrum is that of independent particles, without local fields or spin–orbit coupling. The free electrons' damping isn't calculated, but taken as 0.1 eV. The transitions between bands are smeared by 0.1 eV, and their lifetimes, which would smooth peaks and dips, are left out.", "A reflectance is a flat surface's at normal incidence, and the colour is that of its mirror reflection in daylight. They and ε are means over polarisations. The film is free-standing and has that mean ε, and the sunlight is AM1.5G. The sphere is far smaller than the wavelength, and a value for a range is a mean over photon energy.", "The lowest plasmon is taken as the first energy at which ε₁ rises through zero with an ε₂ under 2, or under 5 if that zero is sharp."], "structure": {"cell": {"a": 2.734, "c": 26.951}, "sites": [["Rh", "3a", 0, 0, 0], ["Ir", "3a", 0, 0, 0.4117], ["Pd", "3a", 0, 0, 0.1627], ["Pt", "3a", 0, 0, 0.5829]], "relaxed_in": "r²SCAN", "starting_structure": "a calculated one from the Alexandria database"}, "values": {"unscreened_plasma_energy_of_free_electrons_eV": 6.51, "least_unscreened_plasma_energy_over_polarisations_eV": 5.31, "polarisation_of_plasmon_and_onset": "across c", "lowest_plasmon_eV": null, "interband_onset_eV": null, "reflectance_percent": {"450 nm": 70, "550 nm": 75, "633 nm": 75, "650 nm": 76}, "permittivity_at_633_nm": {"ε1": -22, "ε2": 28}, "interband_ε2": {"0.5 eV": 192, "0.75 eV": 142, "1 eV": 79, "1.25 eV": 47, "1.5 eV": 38, "2 eV": 27, "3 eV": 17, "5 eV": 4.7}, "plasmonic_quality_−ε1/ε2_at_633_nm": 0.79, "colour_CIELAB": {"L*": 89, "a*": 0, "b*": 3, "C*": 3}, "sunlight_absorbed_by_an_opaque_piece_percent": 21, "daylight_through_a_10_nm_film_percent": 13, "width_of_hyperbolic_range_eV": 0.0, "absorption_of_a_small_sphere_in_water_um2_per_um3": {"400 to 700 nm": 9.1, "700 to 1350 nm": 1.8}, "mean_interband_ε2_from_800_to_2500_nm": 91}, "ground_state": {"method": "r²SCAN", "program": "dft", "energy_above_hull_meV_per_atom": 60, "magnetic_order": "none"}, "notes_on_the_results": {"notes": ["The free electrons' plasma energy is 6.51 eV (7.0 across c and 5.3 along c). The plasmon is given for light polarised across c, where the crystal conducts best. That polarisation's ε₁ first rises through zero at 8.38 eV, but with an ε₂ of 2.8 that is too damped to count as a plasmon. With such a loss a zero counts only if its width is under a fifth of its energy, and this one's width is 4.88 eV. That polarisation has no plasmon up to 24 eV.", "For light polarised across c, the ε₂ of the transitions between bands is already over 1 at 0.3 eV, the lowest energy that is looked at, so no onset is given.", "At 633 nm, depending on the polarisation, it reflects 73% across c and 80% along c, a contrast of 7 points.", "The absorption of a small sphere of it in water has no strong, clear peak between 0.5 and 5 eV, but rises to 99 μm² per μm³ by 5 eV. The sphere's plasmon needs ε₁ near −3.5 and a small ε₂.", "From 7.45 eV to 7.69 eV, ε₁ is negative for one polarisation and positive for another. But to count as hyperbolic it has to be larger in size than ε₂ in both, and no such range is 0.05 eV wide. Within that stretch it comes nearest at 7.56 eV, where ε is −0.69 + 3.1i across c and 0.13 + 2.9i along c."]}, "run_times": {"this_property": ["r²SCAN single point with independent-particle optics (4 atoms, 1,024 k-points, 77 bands, k·p interpolation between the k-points): 63 s on 4 vCPUs (AMD EPYC)."]}}